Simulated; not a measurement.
{"formula": "Pd6BiTe", "space_group": "P4/mmm", "property": "optical response and colour of a metal", "method": {"name": "r²SCAN", "program": "dft", "known_error": "In our tests on 21 metals, its reflectance near 633 nm missed the measured one by 4 percentage points in the median, but by 19 to 28 in copper, TiN and AuAl₂, and in an earlier test by 38 in VN."}, "notes": ["The spectrum is that of independent particles, without local fields or spin–orbit coupling. The free electrons' damping isn't calculated, but taken as 0.1 eV. The transitions between bands are smeared by 0.1 eV, and their lifetimes, which would smooth peaks and dips, are left out.", "A reflectance is a flat surface's at normal incidence, and the colour is that of its mirror reflection in daylight. They and ε are means over polarisations. The film is free-standing and has that mean ε, and the sunlight is AM1.5G. The sphere is far smaller than the wavelength, and a value for a range is a mean over photon energy.", "The lowest plasmon is taken as the first energy at which ε₁ rises through zero with an ε₂ under 2, or under 5 if that zero is sharp. The strongest peak of energy loss can lie far higher. Over 8 eV ε₁ often grazes zero, so the plasmon can be many eV wide, and another zero could have counted. Its energy hasn't been tested against measurement."], "values": {"unscreened_plasma_energy_of_free_electrons_eV": 3.46, "least_unscreened_plasma_energy_over_polarisations_eV": 2.76, "polarisation_of_plasmon_and_onset": "across c", "lowest_plasmon_eV": 13.44, "interband_onset_eV": null, "reflectance_percent": {"450 nm": 59, "550 nm": 62, "633 nm": 64, "650 nm": 64}, "permittivity_at_633_nm": {"ε1": -5.8, "ε2": 31}, "interband_ε2": {"0.5 eV": 78, "0.75 eV": 42, "1 eV": 29, "1.25 eV": 20, "1.5 eV": 27, "2 eV": 29, "3 eV": 12, "5 eV": 6.7}, "plasmonic_quality_−ε1/ε2_at_633_nm": 0.19, "colour_CIELAB": {"L*": 83, "a*": 0, "b*": 3, "C*": 3}, "sunlight_absorbed_by_an_opaque_piece_percent": 39, "daylight_through_a_10_nm_film_percent": 18, "width_of_hyperbolic_range_eV": 0.0, "absorption_of_a_small_sphere_in_water_um2_per_um3": {"400 to 700 nm": 15, "700 to 1350 nm": 4.5}, "mean_interband_ε2_from_800_to_2500_nm": 35}, "structure": {"cell": {"a": 4.076, "c": 8.212}, "sites": [["Pd", "1a", 0, 0, 0], ["Pd", "1b", 0, 0, 0.5], ["Pd", "4i", 0, 0.5, 0.249], ["Bi", "1c", 0.5, 0.5, 0], ["Te", "1d", 0.5, 0.5, 0.5]], "relaxed_in": "r²SCAN", "starting_structure": "a calculated one from the Alexandria database"}, "ground_state": {"method": "r²SCAN", "program": "dft", "energy_above_hull_meV_per_atom": 83, "magnetic_order": "none"}, "notes_on_the_results": {"notes": ["The free electrons' plasma energy is 3.46 eV (3.8 across c and 2.8 along c). The plasmon is given for light polarised across c, where the crystal conducts best. That polarisation's ε₁ first rises through zero at 1.16 eV, but with an ε₂ of 22 that is too damped to count as a plasmon. The lowest zero that is sharp, or has little loss, is the plasmon at 13.44 eV.", "Up to 8 eV, the mean ε₂ of the transitions between bands has a local peak of 38 at 1.7 eV. For light polarised across c, the ε₂ of the transitions between bands is already over 1 at 0.3 eV, the lowest energy that is looked at, so no onset is given. A clear window, in which it stays under 1 just above the plasmon, is looked for only where the plasmon lies under 5 eV.", "The absorption of a small sphere of it in water has no strong, clear peak between 0.5 and 5 eV, but rises to 61 μm² per μm³ by 5 eV. The sphere's plasmon needs ε₁ near −3.5 and a small ε₂.", "From 4.92 eV to 5.16 eV, ε₁ is negative for one polarisation and positive for another, and that is the widest of several such stretches. But to count as hyperbolic it has to be larger in size than ε₂ in both, and no such range is 0.05 eV wide. Within that stretch it comes nearest at 5.11 eV, where ε is −0.32 + 7.1i across c and 0.29 + 7.0i along c."]}, "run_times": {"this_property": ["r²SCAN single point with independent-particle optics (8 atoms, 432 k-points, 144 bands, k·p interpolation between the k-points): 2.2 min on 4 vCPUs (Intel Xeon)."]}}